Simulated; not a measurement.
{"formula": "BaCuTeF", "space_group": "P4/nmm", "property": "relaxed structure and ground state", "method": {"name": "PBE", "program": "dft", "in_general": "The crystal is relaxed with density functional theory in a plane-wave PAW code, using PBE, a GGA functional, with spin. DFT starts from a learned potential's guess (PET-MAD or PET-OMat) where that lies near the starting structure, and from the starting structure too where the guess goes far. A few collinear magnetic orders are tried wherever a moment survives, and the relaxation keeps the starting symmetry unless such an order lowers it. All this is at 0 K, for perfectly ordered crystals, without zero-point energy, spin–orbit coupling, a Hubbard U or long-range dispersion forces.", "caveats": ["Spin–orbit coupling, which is left out, may narrow this gap. In our tests on 257 tellurides, pooled over methods from PBE and r²SCAN to hybrids and G₀W₀, it took 0.2 eV off the gap in the median, and up to 0.6."]}, "structure": {"origin_choice": 2, "cell": {"a": 4.439, "c": 9.516}, "sites": [["Ba", "2c", 0.25, 0.25, 0.3425], ["Cu", "2a", 0.75, 0.25, 0], ["Te", "2c", 0.25, 0.25, 0.84], ["F", "2b", 0.75, 0.25, 0.5]], "relaxed_in": "PBE", "starting_structure": "a calculated one from the Materials Project", "before_relaxation": {"space_group": "P4/nmm", "origin_choice": 2, "cell": {"a": 4.449, "c": 9.527}, "sites": [["Ba", "2c", 0.25, 0.25, 0.3412], ["Cu", "2a", 0.75, 0.25, 0], ["Te", "2c", 0.25, 0.25, 0.8409], ["F", "2b", 0.75, 0.25, 0.5]]}}, "values": {"volume_Å3_per_atom": 23.44, "density_g_per_cm3": 6.15, "formation_energy_eV_per_atom": -1.932, "band_gap_eV": 0.99, "least_direct_gap_eV": 0.99, "magnetic_order": "none"}, "notes_on_the_results": {"notes": ["Relaxed BaCuTeF: space group P4/nmm, 8 atoms in the primitive cell, 23.44 Å³ per atom, 6.15 g/cm³", "Neighbours: Ba has 4 F at 2.68 Å and 4 Te at 3.59 Å [BaF₄Te₄ square antiprism]. Cu has 4 Te at 2.69 Å and 4 Cu at 3.14 Å [CuTe₄ tetrahedron]. Te has 4 Cu at 2.69 Å and 4 Ba at 3.59 Å. F has 4 Ba at 2.68 Å. The shortest Ba–Cu distance is 3.94 Å.", "Formation energy: −1.932 eV per atom, from bcc Ba (space group Im-3m), fcc Cu (space group Fm-3m), trigonal Te (space group P3_121) and F₂ molecules.", "Magnetism: no moments survive from a start with parallel spins.", "Band gap (PBE): 0.99 eV, direct, at Γ. Spin–orbit coupling, which is left out, may narrow this gap. In our tests on 257 tellurides, pooled over methods from PBE and r²SCAN to hybrids and G₀W₀, it took 0.2 eV off the gap in the median, and up to 0.6."]}, "run_times": {"this_calculation": ["PBE single point, 3 runs (8 atoms): from 7 s (75 k-points, spin-polarised) to 9 s (256 k-points) on 4 vCPUs (AMD EPYC), summing to 23 s.", "PBE relaxation (8 atoms, 100 k-points, 6 steps): 13 s on 4 vCPUs (AMD EPYC).", "PBE single point with band energies, 4 runs (8 atoms, 128 k-points): from 5 s (bands at 4 k-points) to 10 s (bands at 72 k-points) on 4 vCPUs (AMD EPYC), summing to 27 s.", "Together these used 4.2 vCPU-minutes."]}}